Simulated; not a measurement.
{"formula": "C24H22K2O12P4", "space_group": "P-1", "property": "Bader charges", "method": {"name": "r²SCAN+rVV10, with Bader's analysis of the density", "program": "our DFT code", "known_error": "In our tests on over 100 crystals, our DFT code's and VASP's mean charges of an element differed by 0.01 e in the median, and by about 0.3 e at most, in perchlorates, where our DFT code's match a calculation with all the electrons."}, "notes": ["Sites are numbered by element in the order of the structure's list, and are given only where an element's atoms differ by 0.05 e or more.", "A Bader charge is not an oxidation state: in a salt it's usually smaller, and in an alloy it also counts how the atoms share the space.", "Our own script averages the atoms' charges, and gives any maximum of the density on a bond between two like atoms of a non-metal or metalloid to those atoms.", "The remaining notes are on the crystal's structure and ground state.", "The gap in r²SCAN+rVV10 is typically 20 to 30% too narrow, by our tests."], "structure": {"cell": {"a": 5.765, "b": 7.653, "c": 14.987, "alpha": 78.55, "beta": 88.96, "gamma": 86.38}, "sites": [["K", "2i", 0.2286, 0.2968, 0.0004], ["H", "2i", 0.0023, 0.0421, 0.6868], ["H", "2i", 0.0699, 0.9092, 0.1183], ["H", "2i", 0.0961, 0.5081, 0.7635], ["H", "2i", 0.1228, 0.1171, 0.5281], ["H", "2i", 0.2369, 0.5879, 0.6084], ["H", "2i", 0.2192, 0.1736, 0.4026], ["H", "2i", 0.3488, 0.6494, 0.4846], ["H", "2i", 0.3377, 0.2409, 0.2445], ["H", "2i", 0.4313, 0.5778, 0.8812], ["H", "2i", 0.4506, 0.0525, 0.8787], ["H", "2i", 0.4888, 0.7266, 0.3283], ["C", "2i", 0.0029, 0.5254, 0.291], ["C", "2i", 0.0436, 0.5232, 0.4525], ["C", "2i", 0.0771, 0.5194, 0.6202], ["C", "2i", 0.1729, 0.9947, 0.6668], ["C", "2i", 0.2082, 0.6137, 0.2711], ["C", "2i", 0.2489, 0.6125, 0.4315], ["C", "2i", 0.2427, 0.0365, 0.5764], ["C", "2i", 0.33, 0.657, 0.3425], ["C", "2i", 0.3216, 0.8934, 0.7323], ["C", "2i", 0.3905, 0.1245, 0.385], ["C", "2i", 0.458, 0.1647, 0.2945], ["C", "2i", 0.4624, 0.9776, 0.5482], ["P", "2i", 0.2354, 0.8415, 0.8494], ["P", "2i", 0.3101, 0.6696, 0.1556], ["O", "2i", -0.0106, 0.9083, 0.8611], ["O", "2i", 0.1085, 0.7892, 0.0999], ["O", "2i", 0.2599, 0.6347, 0.8836], ["O", "2i", 0.34, 0.5032, 0.1147], ["O", "2i", 0.4194, 0.916, 0.9046], ["O", "2i", 0.4695, 0.2326, 0.8464]], "relaxed_in": "r²SCAN+rVV10", "starting_structure": "a measured one from the Crystallography Open Database"}, "values": {"mean_charges_e": {"K": 0.89, "H": 0.23, "C": -0.15, "P": 3.68, "O": -1.51}, "charges_of_unlike_sites_e": {"H1": 0.08, "H2": 0.67, "H3": 0.09, "H4": 0.05, "H5": 0.05, "H6": 0.06, "H7": 0.05, "H8": 0.09, "H9": 0.66, "H10": 0.67, "H11": 0.08, "C1": -0.03, "C2": -0.02, "C3": -0.04, "C4": -0.03, "C5": -0.7, "C6": -0.05, "C7": -0.04, "C8": -0.03, "C9": -0.72, "C10": -0.04, "C11": -0.03, "C12": -0.02, "O1": -1.53, "O2": -1.48, "O3": -1.49, "O4": -1.53, "O5": -1.49, "O6": -1.53}, "mean_basin_volumes_Å3": {"K": 19.6, "H": 4.8, "C": 11.5, "P": 3.5, "O": 17.8}}, "ground_state": {"method": "r²SCAN+rVV10", "program": "our DFT code", "energy_above_hull_meV_per_atom": 110, "magnetic_order": "none"}, "run_times": {"this_property": ["Our DFT code, r²SCAN+rVV10 single point with Bader charges (64 atoms, 64 k-points): 65 s on 16 vCPUs (AMD EPYC)."]}}